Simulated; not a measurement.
{"formula": "CuInO2", "space_group": "R-3m", "property": "point defect", "of": {"defect": "O vacancy"}, "method": {"name": "HSE06 supercell at one k-point, with the atoms held where r²SCAN left them after a search in PBEsol, and corrected for its size", "program": "VASP 6.6.1, with our DFT code for the band gap and the permittivities, and pydefect 0.10.1 for the correction", "known_error": "Seven anion vacancies' levels were 0.5 eV from measured ones on average."}, "notes": ["Charges from +2 to 0 were calculated, in a supercell of 64 atoms whose images lie 9.6 Å apart. There, at one mean-value k-point, away from Γ, VASP relaxed six defect structures with PBEsol, and then, with r²SCAN, the best at each charge that the defect held. A relaxation stops, often at its first step in the second functional, once it is predicted to gain under 4 meV more in the first or 8 meV in the second, and that gain is counted. One that runs out of steps may have up to 50 meV left. The size correction (after Kumagai and Oba) uses a static permittivity of 6.7 to 9.0 by axis.", "VASP then ran HSE06 on one of the defect's structures and on the perfect cell, with the atoms held. Those are the states that were stable in r²SCAN or might become so, and the hybrid hasn't tested any other charge. The valence-band top is the perfect cell's highest level, moved by r²SCAN's step from its k-point to the true top, and the gap of 1.7 eV is HSE06's by our DFT code.", "The remaining notes are on the crystal's structure and ground state.", "r²SCAN binds monovalent Cu in oxides too weakly against divalent Cu and the metal, by about 0.1 eV for each Cu atom in our test against measurement. So it makes Cu₂O unstable against CuO and Cu, though the real one is stable.", "r²SCAN puts Cu's and Ag's filled d levels too high, so such a compound's gap is typically 0.8 to 1.5 eV too narrow, and can close."], "caution": "Some of these results are doubtful; see the notes after them.", "structure": {"cell": {"a": 3.307, "c": 17.318}, "sites": [["Cu", "3a", 0, 0, 0], ["In", "3b", 0, 0, 0.5], ["O", "6c", 0, 0, 0.1056]], "relaxed_in": "r²SCAN", "starting_structure": "a measured one from the Crystallography Open Database"}, "values": {"host_band_gap_eV": 1.69, "stable_charges": [0], "further_charges_may_be_stable": true, "transition_levels": []}, "ground_state": {"method": "r²SCAN", "program": "our DFT code", "energy_above_hull_meV_per_atom": 21, "magnetic_order": "none"}, "notes_on_the_results": {"notes": ["The defect is neutral at every Fermi level, with no level found in the gap. No positive state was found to be stable in the gap. No negative state was found to be stable in the gap.", "Counting from the valence-band top, the study from r²SCAN's energies, in the same gap, has no level in the gap.", "At a charge of 0, its nearest Cu (at first 1.83 Å away) moves about 0.4 Å inwards, and its 3 nearest In (at first 2.18 Å away) move about 0.1 Å inwards.", "No run was made at a negative charge, since the search stops where PBEsol shows no level of the defect's own for more electrons, so such a state isn't ruled out."]}, "run_times": {"this_property": ["Our DFT code, r²SCAN single point (4 atoms, 196 k-points): 5 s on 4 vCPUs (AMD EPYC).", "Our DFT code, HSE06 single point with band energies (4 atoms, 256 k-points, bands at 2 k-points): 20 s on 16 vCPUs (AMD EPYC).", "Our DFT code, r²SCAN single point with band energies (4 atoms, 432 k-points, bands at 4 k-points): 5 s on 4 vCPUs (AMD EPYC).", "Our DFT code, r²SCAN DFPT Γ-point phonons, permittivity and Born charges with their ground state (4 atoms, 500 k-points, further k-points of its own for the field's response): 23 s on 16 vCPUs (AMD EPYC).", "pydefect, finite-size charge corrections, 3 runs: 2 to 3 s each on 4 vCPUs (AMD EPYC), summing to 8 s.", "Its runs, timed or not, include those on the perfect crystal, and the semilocal search for the defect's structures."]}}